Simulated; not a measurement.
{"formula": "C11H13FN2O5", "space_group": "P-1", "property": "Bader charges", "method": {"name": "r²SCAN+rVV10, with Bader's analysis of the density", "program": "our DFT code", "known_error": "In our tests on over 100 crystals, our DFT code's and VASP's mean charges of an element differed by 0.01 e in the median, and by about 0.3 e at most, in perchlorates, where our DFT code's match a calculation with all the electrons."}, "notes": ["Sites are numbered by element in the order of the structure's list, and are given only where an element's atoms differ by 0.05 e or more.", "A Bader charge is not an oxidation state: in a salt it's usually smaller, and in an alloy it also counts how the atoms share the space.", "Our own script averages the atoms' charges, and gives any maximum of the density on a bond between two like atoms of a non-metal or metalloid to those atoms.", "The remaining notes are on the crystal's structure and ground state.", "In a crystal of molecules, the gap in r²SCAN+rVV10 was typically 35 to 45% narrower than by G₀W₀ in our tests."], "values": {"mean_charges_e": {"C": 0.61, "H": 0.2, "O": -1.19, "N": -1.32, "F": -0.69}, "charges_of_unlike_sites_e": {"C1": 1.43, "C2": 0.4, "C3": 0.05, "C4": 0.53, "C5": 1.97, "C6": 0.47, "C7": 0.9, "C8": 0.52, "C9": -0.07, "C10": 0.53, "C11": -0.02, "H1": 0.14, "H2": 0.03, "H3": 0.04, "H4": 0.11, "H5": 0.54, "H6": 0.04, "H7": 0.64, "H8": 0.06, "H9": 0.08, "H10": 0.06, "H11": 0.13, "H12": 0.63, "H13": 0.08, "O1": -1.26, "O2": -1.1, "O3": -1.2, "O4": -1.17, "O5": -1.24, "N1": -1.35, "N2": -1.3}, "mean_basin_volumes_Å3": {"C": 7.3, "H": 5.2, "O": 16.4, "N": 12.1, "F": 16.2}}, "structure": {"cell": {"a": 7.13, "b": 7.495, "c": 10.572, "alpha": 94.14, "beta": 94.2, "gamma": 102.59}, "sites": [["C", "2i", 0.0034, 0.2128, 0.23], ["C", "2i", 0.0331, 0.7583, 0.9948], ["C", "2i", 0.068, 0.1946, 0.1057], ["C", "2i", 0.1896, 0.662, 0.4158], ["C", "2i", 0.2601, 0.6606, 0.8631], ["C", "2i", 0.307, 0.6222, 0.3076], ["C", "2i", 0.3068, 0.6434, 0.0911], ["C", "2i", 0.3343, 0.2083, 0.6279], ["C", "2i", 0.4261, 0.9422, 0.2391], ["C", "2i", 0.4708, 0.7958, 0.1523], ["C", "2i", 0.4805, 0.7748, 0.2915], ["H", "2i", -0.0087, 0.7693, 0.0909], ["H", "2i", 0.0573, 0.5553, 0.4118], ["H", "2i", 0.1508, 0.795, 0.4082], ["H", "2i", 0.198, 0.1464, 0.0935], ["H", "2i", 0.2062, 0.6947, 0.6745], ["H", "2i", 0.2167, 0.1144, 0.6669], ["H", "2i", 0.2531, 0.1538, 0.4431], ["H", "2i", 0.2997, 0.3437, 0.6262], ["H", "2i", 0.279, 0.9583, 0.2415], ["H", "2i", 0.3547, 0.4941, 0.3191], ["H", "2i", 0.3645, 0.5264, 0.0582], ["H", "2i", 0.426, 0.743, 0.5319], ["H", "2i", 0.464, 0.9322, 0.7436], ["O", "2i", 0.0763, 0.1678, 0.3292], ["O", "2i", 0.1853, 0.6041, 0.1895], ["O", "2i", 0.2976, 0.659, 0.5337], ["O", "2i", 0.359, 0.1381, 0.5022], ["O", "2i", 0.4018, 0.5969, 0.8489], ["N", "2i", 0.1576, 0.7138, 0.764], ["N", "2i", 0.1933, 0.6889, 0.982], ["F", "2i", 0.3671, 0.1669, 0.9119]], "relaxed_in": "r²SCAN+rVV10", "starting_structure": "a measured one from the Crystallography Open Database"}, "ground_state": {"method": "r²SCAN+rVV10", "program": "our DFT code", "energy_above_hull_meV_per_atom": 272, "magnetic_order": "none"}, "run_times": {"this_property": ["Our DFT code, r²SCAN+rVV10 single point with Bader charges (64 atoms, 80 k-points): 61 s on 16 vCPUs (Intel Xeon)."]}}